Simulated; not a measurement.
{"formula": "SnF3", "space_group": "P-1", "property": "relaxed structure and formation energy", "method": {"name": "r²SCAN+rVV10", "program": "dft", "known_error": "On crystals of molecules or chains in our tests, it missed measured formation enthalpies by 0.07 eV per atom and volumes by 3% on average; but in 131 F-rich crystals, r²SCAN+rVV10, mostly without a U, made every volume smaller than the measured one, by 6% on average. Its competing phases and elements may have used any of our builds. Put on one zero, their energies agreed within 0.13 meV per atom in nine of ten, but about one magnetic run in fifty ended in another state."}, "notes": ["The values with spin–orbit coupling rest on a further run, with no atom moved. All the others leave it out.", "The hull is built from a list of measured and predicted phases of these elements, in the same method. Most of those were relaxed by a learned potential and then loosely by DFT, which in a few left the potential's cell as it was.", "A label such as Sn1 counts that element's sites, in the structure's order.", "The formation energy is relative to grey Sn and F₂ molecules.", "The gap of a halide in r²SCAN+rVV10 is typically 25 to 35% too narrow, by our tests."], "caution": "Some of these results are doubtful; see the notes after them.", "structure": {"cell": {"a": 4.019, "b": 7.728, "c": 8.423, "alpha": 69.45, "beta": 75.17, "gamma": 75.67}, "sites": [["Sn", "2i", 0.0587, 0.2617, 0.2393], ["Sn", "2i", 0.2528, 0.7458, 0.257], ["F", "2i", 0.1015, 0.824, 0.4658], ["F", "2i", 0.3961, 0.6859, 1.042], ["F", "2i", 0.19, 0.0167, 0.1317], ["F", "2i", 0.3128, 0.4811, 0.3825], ["F", "2i", 0.2456, 0.2517, 0.7485], ["F", "2i", 0.5417, 0.1297, 0.3105]], "relaxed_in": "r²SCAN+rVV10", "before_relaxation": {"source": "a calculated one from the Materials Project", "space_group": "P-1", "cell": {"a": 4.192, "b": 7.503, "c": 9.292, "alpha": 89.24, "beta": 86.64, "gamma": 85.79}, "sites": [["Sn", "2i", 0.0391, 0.2226, 0.3056], ["Sn", "2i", 0.2256, 0.7591, 0.1665], ["F", "2i", 0.1349, 0.8521, 0.3629], ["F", "2i", 0.233, 0.698, 0.9622], ["F", "2i", 0.2378, 0.0214, 0.1184], ["F", "2i", 0.2626, 0.5069, 0.2333], ["F", "2i", 0.2775, 0.2515, 0.8307], ["F", "2i", 0.4845, 0.1994, 0.3975]]}}, "values": {"formation_energy_eV_per_atom": -2.605, "energy_above_hull_meV_per_atom": 39, "cohesive_energy_eV_per_atom": 4.14, "band_gap_eV": 2.78, "gap_is_direct": false, "least_direct_gap_eV": 3.25, "density_g_per_cm3": 5.01, "volume_Å3_per_atom": 14.57, "magnetic_order": "none", "formation_energy_with_spin_orbit_eV_per_atom": -2.598, "band_gap_with_spin_orbit_eV": 2.78, "least_direct_gap_with_spin_orbit_eV": 3.25, "dimensions_of_bonding": 1, "is_polar": false, "nearest_neighbours_Å": {"Sn–F": 1.93}, "neighbours": {"Sn1": "5 F (4 at 2.09 to 2.39 and 1 at 2.77 Å) [1 more F at 2.88 Å]", "Sn2": "6 F at 1.93 to 2.01 Å [SnF₆ octahedron, angles 85 to 94°]", "F1, F3 and F6": "2 Sn (1 at 1.96 to 2.09 and 1 at 2.27 to 2.39 Å) (128 to 148° apart)", "F2": "2 Sn at 1.94 and 2.77 Å (137° apart)", "F4": "1 Sn at 1.93 Å", "F5": "2 Sn at 2.01 Å (178° apart)"}, "shortest_distances_of_other_pairs_Å": {"Sn–Sn": 3.82}, "lowest_mixture_of_other_formulas": [{"formula": "Sn3F8", "space_group": "P2_1/c", "share_of_atoms": 0.688, "formation_energy_eV_per_atom": -2.616, "structure_is_from": "the Materials Project"}, {"formula": "SnF4", "space_group": "I4/mmm", "share_of_atoms": 0.312, "formation_energy_eV_per_atom": -2.673, "structure_is_from": "the Materials Project"}], "energy_above_that_mixture_meV_per_atom": 29}, "notes_on_the_results": {"notes": ["DFT reaches this structure both by itself and after a learned potential has taken the relaxation's first steps. No distortion of lower symmetry was looked for, except any that an order of spins or orbitals brings, so the crystal may be unstable against one.", "The crystal's relaxation moved far from the starting structure.", "Through its 5 F, Sn1 shares corners with 5 Sn (Sn–F–Sn 128 to 148°). Through its 6 F, Sn2 shares corners with 5 Sn (Sn–F–Sn 129 to 178°).", "The strongest bonds, judged by their lengths, form chains, and the shortest contact between those is Sn–F at 2.77 Å.", "The crystal lies 39 meV per atom above another structure of this formula, one built by analogy with a form of SnGeF₆, in space group C2/c. That structure has a formation energy of −2.645 eV per atom and 14.7 Å³ per atom, and is listed with 16 atoms in its primitive cell. On its own mesh of k-points, that structure's gap is 4.1 eV in r²SCAN+rVV10.", "Another structure of this formula, one from the Materials Project in space group Fm-3m, lies 24 meV per atom above the crystal.", "No moments survive from a start with parallel spins.", "The band gap is indirect, from the zone-boundary point k = (0.5, 0.5, 0.5) to the zone-boundary point k = (0, 0.5, 0.5). The least direct gap lies at the zone-boundary point k = (0, 0.5, 0.5). Here k is in the reciprocal axes of the conventional cell."]}, "run_times": {"relaxation_and_ground_state": ["The learned potential PET-MAD, first guess at the structure, which DFT may not use (16 atoms): 19 s on 4 vCPUs (AMD EPYC).", "r²SCAN+rVV10 single point, 2 runs (16 atoms, spin-polarised): 7 s (48 k-points) and 7 s (40 k-points) on 16 vCPUs (Intel Xeon).", "r²SCAN+rVV10 single point (16 atoms, 30 k-points): 9 s on 4 vCPUs (Intel Xeon).", "r²SCAN+rVV10 relaxation, 4 runs (16 atoms): from 11 s (30 k-points, 6 steps) to 15 s (48 k-points, 11 steps) on 16 vCPUs (Intel Xeon), summing to 52 s.", "r²SCAN+rVV10 single point with band energies, 2 runs (16 atoms, 48 k-points): 4 s (bands at 29 k-points) and 20 s (bands at 154 k-points) on 16 vCPUs.", "r²SCAN+rVV10+SOC single point with band energies (16 atoms, 30 k-points, bands at 13 k-points): 21 s on 16 vCPUs (Intel Xeon).", "Together these used 31 vCPU-minutes."]}}